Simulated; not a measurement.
{"formula": "ScGaAl2S6", "space_group": "C2/c", "property": "phonon spectrum", "method": {"name": "harmonic phonons by finite displacements in r²SCAN", "program": "The DFT code for the forces and phonopy 4.13 for the interpolation, with our own scripts for the force constants and sums", "known_error": "In our tests of r²SCAN on insulators without moments, the highest optical frequency at Γ, without any longitudinal shift, was typically 1.3% from the measured one (91 crystals) and the entropy at 298 K 1.2% (62), with nine in ten within about 6 and 4%, but one soft polar mode was 30% too low."}, "notes": ["The force constants are from frozen waves at 6 distinct wavevectors, on a superlattice that is at least 12 Å across.", "The LO–TO splitting is from Born charges and ε∞ found by perturbation theory with r²SCAN.", "The optical frequencies at Γ are without the shift of the longitudinal modes.", "The sums over the modes are given whether or not the crystal survives to each temperature, and leave out anharmonicity and thermal expansion.", "An instability between the calculated wavevectors could be missed, as could a weak one to a uniform strain.", "The Debye temperature is that of a Debye spectrum with the same mean frequency, and can lie far from the usual one, which rests on the sound waves.", "The dispersion's lines are in the reciprocal axes of the conventional cell, and run from Γ up to the wave that doubles the primitive cell. A point with * is interpolated, which is least sure for the lowest branches, and can make a real mode imaginary. At ζ = 0 the longitudinal modes have their shift for that direction.", "Wavevectors q are in the reciprocal axes of the conventional cell.", "The remaining notes are on the crystal's structure and ground state.", "The gap in r²SCAN is typically 20 to 30% too narrow, by our tests."], "structure": {"cell": {"a": 11.89, "b": 11.09, "c": 6.286, "beta": 101.58}, "sites": [["Sc", "4e", 0, 0.0923, 0.25], ["Ga", "4e", 0, 0.7228, 0.25], ["Al", "8f", 0.1858, 0.4107, 0.2947], ["S", "8f", 0.1177, 0.0922, 0.6374], ["S", "8f", 0.1197, 0.2481, 0.0962], ["S", "8f", 0.1327, 0.4158, 0.6201]], "relaxed_in": "r²SCAN", "starting_structure": "a calculated one from the Alexandria database"}, "values": {"has_imaginary_modes": false, "highest_frequency_cm-1": 523, "optical_frequencies_at_gamma_cm-1": [57, 79, 80, 87, 96, 97, 100, 103, 113, 113, 119, 122, 139, 139, 145, 146, 156, 169, 174, 176, 181, 193, 197, 211, 218, 221, 228, 239, 244, 250, 254, 258, 273, 285, 286, 300, 301, 303, 303, 306, 323, 359, 361, 362, 370, 384, 400, 411, 414, 433, 435, 442, 447, 455, 466, 466, 476], "highest_longitudinal_frequency_at_gamma_cm-1": 523, "frequencies_at_zone_boundary_cm-1": {"q = (1, 0, 0)": [46, 48, 49, 71, 76, 77, 88, 91, 96, 107, 108, 115, 134, 135, 137, 139, 141, 144, 151, 165, 166, 174, 179, 186, 192, 193, 210, 212, 218, 220, 236, 246, 247, 255, 270, 276, 276, 279, 290, 298, 299, 306, 311, 324, 364, 376, 377, 381, 395, 398, 399, 431, 437, 442, 446, 450, 456, 458, 483, 487], "q = (1/2, 1/2, 1/2)": [55, 64, 65, 66, 88, 90, 92, 94, 104, 107, 107, 117, 121, 122, 130, 139, 143, 148, 152, 157, 174, 177, 182, 188, 195, 196, 203, 211, 212, 226, 227, 229, 250, 254, 261, 265, 268, 279, 285, 291, 307, 309, 323, 325, 363, 371, 374, 382, 394, 395, 411, 415, 444, 445, 455, 456, 464, 468, 474, 480], "q = (1/2, 1/2, 0)": [57, 58, 63, 66, 71, 72, 90, 93, 94, 104, 108, 113, 124, 125, 134, 137, 139, 146, 153, 155, 172, 172, 177, 177, 187, 196, 205, 210, 223, 233, 237, 243, 254, 258, 263, 278, 282, 290, 290, 298, 304, 308, 311, 317, 363, 368, 371, 373, 397, 400, 420, 424, 433, 439, 442, 446, 456, 456, 467, 510], "q = (1, 0, 1/2)": [58, 58, 62, 62, 87, 87, 101, 101, 103, 103, 116, 116, 119, 119, 131, 131, 141, 141, 166, 166, 178, 178, 184, 184, 191, 191, 211, 211, 227, 227, 234, 234, 252, 252, 266, 266, 272, 272, 282, 282, 301, 301, 316, 316, 366, 366, 382, 382, 399, 399, 417, 417, 447, 447, 458, 458, 463, 463, 473, 473], "q = (0, 0, 1/2)": [63, 63, 66, 66, 83, 83, 98, 98, 103, 103, 111, 111, 115, 115, 127, 127, 151, 151, 157, 157, 170, 170, 182, 182, 192, 192, 206, 206, 215, 215, 228, 228, 255, 255, 270, 270, 275, 275, 293, 293, 303, 303, 326, 326, 369, 369, 375, 375, 394, 394, 408, 408, 443, 443, 460, 460, 467, 467, 476, 476]}, "dispersion_cm-1": {"(ζ, 0, 0)": {"ζ = 0": [0, 0, 0, 57, 79, 84, 87, 96, 100, 103, 105, 113, 119, 120, 122, 139, 145, 146, 147, 156, 171, 174, 176, 181, 193, 197, 211, 218, 223, 228, 239, 244, 250, 254, 258, 273, 285, 286, 300, 301, 303, 306, 315, 323, 359, 361, 362, 370, 400, 411, 414, 433, 435, 442, 447, 455, 465, 466, 468, 476], "ζ = 1/2*": [34, 45, 55, 67, 76, 78, 93, 95, 97, 97, 106, 108, 123, 124, 132, 140, 142, 146, 151, 164, 167, 173, 174, 186, 191, 192, 208, 211, 229, 229, 236, 239, 246, 257, 264, 275, 286, 289, 290, 298, 301, 306, 308, 323, 367, 369, 372, 372, 398, 404, 406, 433, 435, 442, 446, 453, 455, 458, 479, 485], "ζ = 1": [46, 48, 49, 71, 76, 77, 88, 91, 96, 107, 108, 115, 134, 135, 137, 139, 141, 144, 151, 165, 166, 174, 179, 186, 192, 193, 210, 212, 218, 220, 236, 246, 247, 255, 270, 276, 276, 279, 290, 298, 299, 306, 311, 324, 364, 376, 377, 381, 395, 398, 399, 431, 437, 442, 446, 450, 456, 458, 483, 487]}, "(0, ζ, 0)": {"ζ = 0": [0, 0, 0, 57, 79, 80, 95, 96, 97, 103, 113, 113, 114, 119, 122, 139, 144, 145, 147, 156, 169, 174, 176, 181, 193, 201, 211, 221, 221, 228, 244, 246, 250, 258, 272, 273, 285, 288, 300, 301, 303, 306, 323, 324, 359, 362, 365, 370, 384, 400, 411, 415, 433, 435, 442, 447, 455, 465, 466, 523], "ζ = 1/2*": [30, 54, 63, 67, 79, 82, 89, 90, 97, 102, 104, 114, 116, 131, 132, 136, 142, 148, 153, 155, 156, 169, 179, 186, 194, 198, 209, 217, 220, 229, 236, 246, 248, 261, 266, 269, 285, 285, 291, 306, 307, 309, 314, 316, 361, 369, 372, 374, 386, 399, 401, 431, 432, 442, 446, 447, 456, 460, 465, 514], "ζ = 1": [46, 48, 49, 71, 76, 77, 88, 91, 96, 107, 108, 115, 134, 135, 137, 139, 141, 144, 151, 165, 166, 174, 179, 186, 192, 193, 210, 212, 218, 220, 236, 246, 247, 255, 270, 276, 276, 279, 290, 298, 299, 306, 311, 324, 364, 376, 377, 381, 395, 398, 399, 431, 437, 442, 446, 450, 456, 458, 483, 487]}, "(0, 0, ζ)": {"ζ = 0": [0, 0, 0, 57, 79, 83, 87, 96, 99, 100, 103, 113, 114, 119, 122, 139, 145, 146, 147, 156, 169, 176, 181, 182, 193, 197, 211, 218, 222, 228, 239, 244, 250, 254, 258, 285, 286, 286, 300, 301, 303, 303, 321, 323, 359, 361, 362, 379, 392, 400, 411, 414, 433, 435, 447, 455, 465, 466, 476, 493], "ζ = 1/4*": [48, 49, 58, 71, 77, 79, 92, 96, 101, 102, 105, 113, 115, 115, 123, 131, 139, 149, 151, 161, 163, 170, 174, 181, 196, 197, 206, 219, 225, 228, 229, 237, 248, 259, 263, 265, 284, 288, 294, 296, 302, 303, 324, 325, 366, 366, 370, 376, 391, 403, 408, 410, 433, 447, 452, 459, 463, 463, 475, 489], "ζ = 1/2": [63, 63, 66, 66, 83, 83, 98, 98, 103, 103, 111, 111, 115, 115, 127, 127, 151, 151, 157, 157, 170, 170, 182, 182, 192, 192, 206, 206, 215, 215, 228, 228, 255, 255, 270, 270, 275, 275, 293, 293, 303, 303, 326, 326, 369, 369, 375, 375, 394, 394, 408, 408, 443, 443, 460, 460, 467, 467, 476, 476]}}, "density_of_states": {"bin_width_cm-1": 40, "percent_of_modes": [0, 7, 13, 12, 11, 9, 9, 10, 2, 9, 6, 10, 1]}, "mean_frequency_cm-1": 246, "mean_frequency_by_element_cm-1": {"Sc": 205, "Ga": 125, "Al": 324, "S": 247}, "debye_temperature_of_the_mean_frequency_K": 472, "widest_gap_cm-1": 31, "branch_groups": [{"branches": 44, "range_cm-1": [0, 328], "kinetic_energy_percent": {"S": 61, "Ga": 13, "Sc": 13, "Al": 12}}, {"branches": 16, "range_cm-1": [359, 523], "kinetic_energy_percent": {"S": 56, "Al": 41}}], "zero_point_energy_meV_per_atom": 45.7, "vibrational_free_energy_meV_per_atom": {"50 K": 45, "100 K": 43, "200 K": 29, "298 K": 6, "600 K": -105, "1000 K": -310}, "vibrational_entropy_J_per_K_mol_atoms": {"50 K": 2.3, "100 K": 7.8, "200 K": 18.4, "298 K": 26.6, "600 K": 42.7, "1000 K": 55.2}, "isochoric_heat_capacity_J_per_K_mol_atoms": {"50 K": 4.8, "100 K": 11.4, "200 K": 18.9, "298 K": 21.7, "600 K": 24.1, "1000 K": 24.6}, "isochoric_specific_heat_at_298_K_J_per_g_K": 0.602, "mean_on_site_force_constant_N_per_m": {"Sc": 136, "Ga": 96, "Al": 197, "S": 141}, "rms_displacement_along_one_axis_at_298_K_Å": {"Sc": 0.099, "Ga": 0.131, "Al": 0.092, "S": 0.1}, "rms_displacement_along_one_axis_at_0_K_Å": {"Sc": 0.049, "Ga": 0.053, "Al": 0.052, "S": 0.054}, "rms_displacement_by_axis_at_298_K_Å": {"Sc": {"a": 0.115, "b": 0.092, "c": 0.089}, "Ga": {"a": 0.149, "b": 0.142, "c": 0.105}, "Al": {"a": 0.091, "b": 0.096, "c": 0.09}, "S": {"a": 0.108, "b": 0.1, "c": 0.091}}}, "ground_state": {"method": "r²SCAN", "program": "dft", "energy_above_hull_meV_per_atom": 89, "magnetic_order": "none"}, "notes_on_the_results": {"notes": ["The zone's boundary is listed only where a wave doubles the cell. The softest mode there has 75% of its kinetic energy on Ga and 15% on S. Ga moves furthest."]}, "run_times": {"this_property": ["r²SCAN single point (20 atoms, 64 k-points): 24 s on 4 vCPUs (AMD EPYC).", "r²SCAN single point, 138 runs: from 13 s (20 atoms, 64 k-points) to 70 s (40 atoms, 32 k-points) on 16 vCPUs, summing to 81 min.", "r²SCAN DFPT permittivity and Born charges with their ground state (20 atoms, 40 k-points, further k-points of its own for the field's response): 37 s on 16 vCPUs (AMD EPYC).", "phonopy, phonon spectrum and thermal properties from given force constants (20 atoms): 4 s on 4 vCPUs (AMD EPYC).", "phonopy, phonon density of states from given force constants (20 atoms): 3 s on 4 vCPUs (AMD EPYC).", "phonopy, phonon dispersion from given force constants (20 atoms): 2 s on 4 vCPUs (AMD EPYC).", "Together these used 22 vCPU-hours."]}}